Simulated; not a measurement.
{"formula": "YMgSi3", "space_group": "Cmcm", "property": "electric field gradients and quadrupole couplings", "method": {"name": "r²SCAN", "program": "dft", "known_error": "In our tests on 74 crystals, 83 quadrupole couplings of various elements lay typically 10% from the measured ones, and within 25% four times in five, though small ones can be far off."}, "notes": ["The gradients are for atoms at rest. Vzz is the tensor's principal value of largest size. A coupling is the size of eQVzz/h, for the isotope's tabulated quadrupole moment Q (Stone, IAEA, INDC(NDS)-0833, 2021). A site's number counts its element's sites in the structure's order."], "caution": "Some of these results are doubtful; see the notes after them.", "structure": {"cell": {"a": 4.089, "b": 24.64, "c": 3.782}, "sites": [["Mg", "4c", 0, 0.2059, 0.25], ["Y", "4c", 0, 0.9267, 0.25], ["Si", "4c", 0, 0.3165, 0.25], ["Si", "4c", 0, 0.5275, 0.25], ["Si", "4c", 0, 0.6246, 0.25]], "relaxed_in": "r²SCAN", "starting_structure": "a guess, made by putting other elements into a known structure and scaling its cell"}, "values": {"sites": {"Mg": {"Vzz_1e21_V_per_m2": -0.21, "asymmetry": 0.62, "Vzz_axis": "along b (towards a neighbouring Si)", "isotope": "25Mg", "quadrupole_coupling_size_MHz": 1.03, "highest_NQR_line_MHz": 0.289}, "Y": {"Vzz_1e21_V_per_m2": 4.79, "asymmetry": 0.45}, "Si1": {"Vzz_1e21_V_per_m2": -1.4, "asymmetry": 0.21}, "Si2": {"Vzz_1e21_V_per_m2": 2.66, "asymmetry": 0.59}, "Si3": {"Vzz_1e21_V_per_m2": 1.78, "asymmetry": 0.93}}}, "ground_state": {"method": "r²SCAN", "program": "dft", "energy_above_hull_meV_per_atom": 122, "magnetic_order": "none"}, "notes_on_the_results": {"notes": ["At Y, Si1, Si2 and Si3, a coarser mesh of k-points may change the gradient by up to a quarter, or by 0.04 × 10²¹ V/m² where it is small.", "Where the asymmetry is near 1, Vzz's sign and axis say little."]}, "run_times": {"this_property": ["r²SCAN single point with electric field gradients, 2 runs (10 atoms): 7 s (1,040 k-points) and 12 s (2,080 k-points) on 16 vCPUs (AMD EPYC)."]}}